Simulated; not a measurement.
{"formula": "MnSn2", "space_group": "I4/mcm", "property": "relaxed structure and ground state", "method": {"name": "PBEsol", "program": "dft", "in_general": "The crystal is relaxed with density functional theory in a plane-wave PAW code, using PBEsol, a GGA functional, with spin. DFT starts from a learned potential's guess (PET-MAD or PET-OMat) where that lies near the starting structure, and from the starting structure too where the guess goes far. A few collinear magnetic orders are tried wherever a moment survives, and the relaxation keeps the starting symmetry unless such an order lowers it. All this is at 0 K, for perfectly ordered crystals, without zero-point energy, spin–orbit coupling, a Hubbard U or long-range dispersion forces."}, "caution": "Some of these results are doubtful; see the notes after them.", "structure": {"cell": {"a": 6.511, "c": 5.327}, "sites": [["Mn", "4a", 0, 0, 0.25], ["Sn", "8h", 0.1641, 0.6641, 0]], "relaxed_in": "PBEsol", "starting_structure": "a measured one from the Crystallography Open Database", "before_relaxation": {"space_group": "I4/mcm", "cell": {"a": 6.644, "c": 5.421}, "sites": [["Mn", "4a", 0, 0, 0.25], ["Sn", "8h", 0.1614, 0.6614, 0]]}}, "values": {"volume_Å3_per_atom": 18.81, "density_g_per_cm3": 8.6, "formation_energy_eV_per_atom": 0.0, "band_gap_eV": 0.0, "magnetic_order": "antiferromagnetic", "net_spin_moment_μB_per_formula_unit": 0.0, "largest_atomic_spin_moment_μB": 2.27}, "measured": ["Measured at 157 K: a = 6.644 Å and c = 5.421 Å (Dong and DiSalvo, Acta Crystallographica E, 2005; COD 2207460). The relaxed volume is 5.6% smaller. In the measured cell, the relaxed fractional coordinates put every atom within 0.03 Å of its measured place."], "notes_on_the_results": {"notes": ["Relaxed MnSn₂: space group I4/mcm, 6 atoms in the primitive cell, 18.81 Å³ per atom, 8.60 g/cm³", "Neighbours: Mn has 2 Mn at 2.66 Å and 8 Sn at 2.77 Å. Sn has 4 Mn at 2.77 Å and 11 Sn at 3.02 to 3.44 Å.", "Formation energy: 0.000 eV per atom, from α-Mn (space group I-43m, taken as ferrimagnetic, unlike the real metal) and white Sn (space group I4_1/amd; PBEsol puts this form 26 meV per atom lower than grey Sn).", "Magnetism: undecided, since the lowest states are too close to rank with confidence. One has a net moment of 2.0 μB per formula unit, and the results here are for another, which is antiferromagnetic, with no net moment. Spins are parallel out to 2.66 Å, and opposed in 1/4 of the Mn–Mn pairs at 4.60 Å and in 1/5 at 5.32 Å. The spins form (110) layers 4.6 Å apart, two up and two down. The moments within atomic spheres, whose radii are about 0.4 of each atom's shortest bond and so grow with it, are Mn ±2.27; Sn ±0.05 and 0.00 μB.", "This is the lowest state found from 16 collinear starts. On the structure relaxed from parallel spins, rougher runs with fewer k-points give the states these energies in meV per Mn, by the share of Mn–Mn pairs that are opposed: this order (none at 2.67 Å and 1/4 at 4.59 Å), −0.6; parallel, 0; none at 2.67 Å and half at 4.59 Å, +9.5; half at 2.67 Å and all at 4.59 Å, +41; all at 2.67 Å and all at 4.59 Å, +149. With each relaxed and with the full k-points, this state lies 2.0 meV per Mn below parallel spins. The list leaves out further states, from +84 up.", "This order shifts atoms by up to 0.02 Å, which is averaged out in the structure above.", "Band gap (PBEsol): none, so it is a metal. The density of states at the Fermi level, averaged over about 0.1 eV, is 0.57 per eV per atom."]}, "run_times": {"this_calculation": ["PBEsol single point, 18 runs: from 5 s (6 atoms, 7×7×7 k-mesh, light settings) to 24 s (24 atoms, 72 k-points, spin-polarised, light settings) on 4 vCPUs (AMD EPYC), summing to 2.9 min.", "PBEsol single point, 6 runs (spin-polarised): from 6 s (12 atoms, 180 k-points, light settings) to 30 s (24 atoms, 96 k-points, light settings) on 16 vCPUs, summing to 81 s.", "PBEsol relaxation (6 atoms, 7×7×7 k-mesh, spin-polarised, 6 steps): 12 s on 4 vCPUs (AMD EPYC).", "PBEsol relaxation, 5 runs (spin-polarised): from 8 s (6 atoms, 768 k-points, 4 steps) to 32 s (24 atoms, 96 k-points, 5 steps) on 16 vCPUs, summing to 76 s.", "PBEsol single point with band energies (24 atoms, 192 k-points, bands at 108 k-points, spin-polarised): 44 s on 16 vCPUs (AMD EPYC).", "Together these used 66 vCPU-minutes."]}}